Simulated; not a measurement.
{"formula": "AgFeV2O7", "space_group": "P-1", "property": "dielectric response", "method": {"name": "r²SCAN+U (U = 2.5 eV on Fe and 1 eV on V) finite displacements for the vibrations and the Born charges, by forces and Berry phases, and HSE06 perturbation theory for the electronic permittivity, at 0 K, in its magnetic order", "program": "dft", "known_error": "In our tests of this method on magnetic insulators in which HSE06 gave a value, most of them with a U, the electronic permittivity was typically 5% from the measured one (12 crystals, whose mean errors reached 10%), and the static one typically 7% (15, many measured at room temperature, whose mean errors reached 21%)."}, "notes": ["Perturbation theory here doesn't take r²SCAN with spin, so the electronic permittivity is HSE06's, on the same structure.", "The indices and the reflectance, at normal incidence, hold well below the gap and above the vibrations, and the polarisability is by Clausius and Mossotti's relation. A single permittivity is a mean over directions, and the single index and the reflectance follow from the mean electronic permittivity. The principal indices are listed lowest first, and the birefringence is their spread.", "Tensors have x along a and y in the plane of a and b, and a Born tensor is that of the atom at its site's listed position, with a row for each direction of the field. An element's sites are numbered in the structure's order.", "The listed frequencies are harmonic, at Γ and transverse, with each degenerate set given once. Stability away from Γ wasn't calculated.", "The remaining notes are on the crystal's structure and ground state.", "In our tests on oxides, the gap in r²SCAN with a U missed measured ones by 0.5 eV on average, and was about as often too wide as too narrow.", "r²SCAN+U can choose the wrong magnetic order, or give one to a crystal that really has none."], "values": {"static_permittivity": 14.8, "electronic_permittivity": 4.68, "ionic_permittivity": 10.1, "refractive_index": 2.16, "principal_refractive_indices": [2.124, 2.16, 2.206], "birefringence": 0.082, "reflectance_below_the_gap": 0.135, "electronic_polarisability_Å3_per_formula_unit": 18.6, "static_permittivity_tensor": [[16.0, 0.8, 0.6], [0.8, 12.5, 2.6], [0.6, 2.6, 15.9]], "electronic_permittivity_tensor": [[4.75, 0.1, -0.04], [0.1, 4.64, -0.13], [-0.04, -0.13, 4.65]], "born_charges_e": [{"site": "Ag", "mean": 1.28, "tensor": [[1.38, -0.06, -0.05], [-0.05, 1.11, -0.1], [-0.03, 0.01, 1.34]]}, {"site": "Fe", "mean": 5.07, "tensor": [[5.5, 0.23, 0.21], [-0.1, 4.78, 0.33], [0.07, -0.45, 4.94]]}, {"site": "V1", "mean": 4.64, "tensor": [[4.65, 0.22, -0.18], [0.07, 4.57, 0.08], [-0.24, 0.42, 4.7]]}, {"site": "V2", "mean": 4.4, "tensor": [[4.43, 0.03, 0.1], [0.5, 3.86, 0.19], [0.01, 0.14, 4.93]]}, {"site": "O1", "mean": -2.31, "tensor": [[-3.46, -1.51, -0.67], [-1.34, -1.86, -0.24], [-0.6, -0.2, -1.61]]}, {"site": "O2", "mean": -2.7, "tensor": [[-3.26, -0.43, 1.45], [-0.49, -2.34, 0.52], [1.49, 0.71, -2.5]]}, {"site": "O3", "mean": -1.33, "tensor": [[-0.67, 0.33, -0.07], [0.26, -2.46, 0.58], [-0.05, 0.5, -0.85]]}, {"site": "O4", "mean": -2.0, "tensor": [[-0.73, -0.32, 0.16], [0.07, -3.27, 1.59], [-0.06, 1.75, -2.0]]}, {"site": "O5", "mean": -2.58, "tensor": [[-0.94, -0.09, -0.24], [-0.03, -1.65, -2.02], [-0.12, -2.11, -5.16]]}, {"site": "O6", "mean": -2.2, "tensor": [[-3.48, 0.08, -1.59], [-0.21, -0.96, -0.42], [-1.68, -0.1, -2.16]]}, {"site": "O7", "mean": -2.27, "tensor": [[-3.42, 1.53, 0.87], [1.32, -1.78, -0.51], [1.22, -0.66, -1.62]]}], "infrared_active_frequencies_cm-1": [47, 74, 95, 123, 142, 147, 173, 197, 204, 222, 238, 254, 283, 307, 311, 320, 332, 336, 354, 380, 414, 428, 483, 662, 741, 764, 860, 903, 954, 970], "permittivity_that_each_adds": [1.72, 0.43, 0.06, 0.03, 0.13, 0.19, 0.14, 0.22, 0.6, 0.37, 1.54, 0.51, 0.2, 0.38, 0.26, 0.34, 0.04, 0.13, 0.23, 0.06, 0.2, 0.26, 0.02, 0.59, 0.61, 0.45, 0.05, 0.13, 0.14, 0.08], "other_optical_frequencies_cm-1": [48, 66, 74, 89, 107, 110, 124, 131, 155, 162, 187, 203, 221, 242, 269, 294, 301, 306, 319, 343, 354, 373, 388, 398, 414, 488, 694, 751, 761, 832, 895, 949, 967], "highest_polar_longitudinal_frequency_cm-1": 1046}, "structure": {"cell": {"a": 5.617, "b": 7.456, "c": 7.65, "alpha": 64.89, "beta": 89.55, "gamma": 78.83}, "sites": [["Ag", "2i", 0.1682, 0.3363, 0.4601], ["Fe", "2i", 0.1756, 0.3182, 0.9756], ["V", "2i", 0.2975, 0.7817, 0.2467], ["V", "2i", 0.3053, 0.7767, 0.7127], ["O", "2i", 0.08, 0.6544, 0.2271], ["O", "2i", 0.1018, 0.635, 0.8605], ["O", "2i", 0.2087, 0.0156, 0.6609], ["O", "2i", 0.2238, 0.0241, 0.0899], ["O", "2i", 0.3215, 0.7516, 0.4894], ["O", "2i", 0.4114, 0.3013, 0.1749], ["O", "2i", 0.4287, 0.329, 0.794]], "relaxed_in": "r²SCAN+U (U = 2.5 eV on Fe and 1 eV on V)", "starting_structure": "a measured one from the Crystallography Open Database"}, "ground_state": {"method": "r²SCAN+U", "program": "dft", "energy_above_hull_meV_per_atom": 0, "magnetic_order": "antiferromagnetic"}, "notes_on_the_results": {"notes": ["Of the 10.1 that the ions add to the mean permittivity, 1.72 comes from the vibration at 47 cm⁻¹ (kinetic energy 70% Ag, 14% O and 12% V) and 1.54 from that at 238 cm⁻¹ (53% O and 43% Fe). The polar vibrations' mean frequency, weighted by what each adds and taken over inverse squares, is 103 cm⁻¹.", "The lowest optical vibration's kinetic energy is 70% Ag, 14% O and 12% V, and the highest one's 80% O and 20% V.", "The structure's symmetry forbids piezoelectricity.", "For comparison, the crystal was relaxed again and calculated wholly in PBEsol, with a U of 3.5 eV on Fe and 2.4 eV on V. Its volume there is 0.7% smaller. Its gap on the k-mesh is then 1.23 eV. That gives a mean electronic permittivity of 6.12 and a static one of 17.4, with the lowest vibration at 47 cm⁻¹. That relaxation, and any run in PBEsol with phonons or Berry phases, count in this record's times, but not in its values."]}, "run_times": {"this_property": ["r²SCAN+U finite-difference Γ-point phonons with their ground state (44 atoms, 30 k-points, spin-polarised): 66 min on 16 vCPUs (AMD EPYC).", "r²SCAN+U single point with Berry-phase polarisation, 67 runs (44 atoms, 60 k-points, spin-polarised): 70 s to 1.9 min each on 16 vCPUs (AMD EPYC), summing to 1.7 h.", "HSE06 single point (44 atoms, 12 k-points, spin-polarised): 3.1 min on 16 vCPUs (AMD EPYC).", "HSE06 DFPT permittivity and Born charges with their ground state (44 atoms, 12 k-points, further k-points of its own for the field's response, spin-polarised): 23 min on 32 vCPUs (AMD EPYC).", "PBEsol+U single point, 2 runs (44 atoms, spin-polarised): 16 s (18 k-points) and 45 s (72 k-points) on 16 vCPUs (AMD EPYC).", "PBEsol+U relaxation (44 atoms, 18 k-points, spin-polarised, 8 steps): 42 s on 16 vCPUs (AMD EPYC).", "PBEsol+U single point with band energies, 3 runs (44 atoms, 72 k-points, spin-polarised): from 78 s (bands at 60 k-points) to 87 s (bands at 78 k-points) on 16 vCPUs (AMD EPYC), summing to 4.1 min.", "PBEsol+U DFPT Γ-point phonons, permittivity and Born charges with their ground state (44 atoms, 48 k-points, further k-points of its own for the field's response, spin-polarised): 33 min on 16 vCPUs (AMD EPYC).", "Together these used 69 vCPU-hours."]}}